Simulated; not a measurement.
{"formula": "AuZn5Ga2", "space_group": "Cm", "property": "relaxed structure and formation energy", "method": {"name": "r²SCAN", "program": "dft", "known_error": "On alloys and other crystals with few anions or none in our tests, it missed measured formation enthalpies by 0.05 eV per atom and volumes by 1.5% on average. Its competing phases and elements may have used any of our builds. Put on one zero, their energies agreed within 0.13 meV per atom in nine of ten, but about one magnetic run in fifty ended in another state."}, "notes": ["The values with spin–orbit coupling rest on a further run, with no atom moved. All the others leave it out.", "The hull is built from a list of measured and predicted phases of these elements, in the same method. Most of those were relaxed by a learned potential and then loosely by DFT, which in a few left the potential's cell as it was.", "In our tests the cohesive energies of 22 transition metals missed by 0.4 eV per atom on average, and a compound carries its elements' errors in proportion.", "The states at the Fermi level are averaged over about 0.1 eV.", "A label such as Zn1 counts that element's sites, in the structure's order.", "The formation energy is relative to fcc Au, hcp Zn and α-Ga.", "Our list of phases has no other structure of this formula, so none was compared."], "values": {"formation_energy_eV_per_atom": -0.021, "energy_above_hull_meV_per_atom": 69, "cohesive_energy_eV_per_atom": 2.08, "band_gap_eV": 0.0, "states_at_fermi_level_per_eV_per_atom": 0.27, "unenhanced_sommerfeld_coefficient_mJ_per_K2_per_mol_of_atoms": 0.64, "density_g_per_cm3": 8.22, "volume_Å3_per_atom": 16.74, "magnetic_order": "none", "formation_energy_with_spin_orbit_eV_per_atom": -0.027, "band_gap_with_spin_orbit_eV": 0.0, "states_at_fermi_level_with_spin_orbit_per_eV_per_atom": 0.27, "dimensions_of_bonding": 3, "is_polar": true, "nearest_neighbours_Å": {"Zn–Zn": 2.52, "Au–Zn": 2.59, "Au–Ga": 2.61}, "neighbours": {"Au": "6 Zn at 2.59 to 2.85 Å and 2 Ga at 2.61 Å", "Zn1": "4 Zn (2 at 2.62, 1 at 2.84 and 1 at 2.99 Å), 2 Au at 2.66 and 2.68 Å and 4 Ga (2 at 2.81 and 2 at 2.88 Å)", "Zn2": "5 Zn (4 at 2.52 to 2.58 and 1 at 2.99 Å), 4 Ga (2 at 2.71 and 2 at 3.05 Å) and 1 Au at 2.74 Å", "Zn3": "5 Zn at 2.52 to 2.84 Å, 2 Ga at 2.64 Å and 1 Au at 2.85 Å", "Zn4": "5 Zn (3 at 2.55 to 2.62 and 2 at 3.18 Å), 1 Au at 2.59 Å and 3 Ga (1 at 2.63, 1 at 2.64 and 1 at 2.65 Å)", "Ga": "1 Au at 2.61 Å, 8 Zn at 2.63 to 3.05 Å and 2 Ga at 3.18 Å"}, "lowest_mixture_of_other_formulas": [{"formula": "AuZn3", "space_group": "Pm-3n", "share_of_atoms": 0.5, "formation_energy_eV_per_atom": -0.18, "structure_is_from": "the Materials Project"}, {"formula": "Ga", "share_of_atoms": 0.25}, {"formula": "Zn", "share_of_atoms": 0.25}], "energy_above_that_mixture_meV_per_atom": 69}, "structure": {"cell": {"a": 6.354, "b": 8.922, "c": 5.081, "beta": 111.56}, "sites": [["Au", "2a", 0, 0, 0], ["Zn", "2a", 0.1391, 0, 0.5616], ["Zn", "2a", 0.6024, 0, 0.5381], ["Zn", "2a", 0.5597, 0, 0.0248], ["Zn", "4b", 0.0676, 0.2509, 0.275], ["Ga", "4b", 0.4498, 0.2478, 0.7223]], "relaxed_in": "r²SCAN", "before_relaxation": {"source": "a calculated one from the Alexandria database", "space_group": "Cm", "cell": {"a": 6.26, "b": 9.271, "c": 5.185, "beta": 114.2}, "sites": [["Au", "2a", 0, 0, 0], ["Zn", "2a", 0.1028, 0, 0.5494], ["Zn", "2a", 0.5483, 0, 0.5142], ["Zn", "2a", 0.5594, 0, 0.0282], ["Zn", "4b", 0.0411, 0.2519, 0.2656], ["Ga", "4b", 0.457, 0.2494, 0.7273]]}}, "notes_on_the_results": {"notes": ["DFT reaches this structure both by itself and after a learned potential has taken the relaxation's first steps. No distortion of lower symmetry was looked for, except any that an order of spins or orbitals brings, so the crystal may be unstable against one.", "No lower state came from starting with parallel spins."]}, "run_times": {"relaxation_and_ground_state": ["The learned potential PET-MAD, first guess at the structure, which DFT may not use (8 atoms): 19 s on 4 vCPUs (AMD EPYC).", "r²SCAN single point, 5 runs (8 atoms): from 15 s (240 k-points, light settings) to 22 s (240 k-points, spin-polarised, light settings) on 4 vCPUs (AMD EPYC), summing to 98 s.", "r²SCAN single point (8 atoms, 810 k-points): 15 s on 16 vCPUs (AMD EPYC).", "r²SCAN relaxation, 2 runs (8 atoms, 270 k-points, 11 steps): 26 to 40 s each on 16 vCPUs.", "r²SCAN relaxation (8 atoms, 120 k-points, 5 steps): 22 s on 4 vCPUs (AMD EPYC).", "r²SCAN single point with band energies (8 atoms, 360 k-points, bands at 532 k-points): 26 s on 16 vCPUs (AMD EPYC).", "r²SCAN single point with density of states (8 atoms, 180 k-points, 1,440-point k-mesh for the density of states): 10 s on 16 vCPUs (AMD EPYC).", "r²SCAN+SOC single point with density of states (8 atoms, 180 k-points, 1,440-point k-mesh for the density of states): 40 s on 16 vCPUs (AMD EPYC).", "Together these used 51 vCPU-minutes."]}}